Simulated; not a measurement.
{"formula": "AuSbO3", "space_group": "C2/m", "property": "point defect", "of": {"defect": "O vacancy", "site": ["O", "4i", 0.4458, 0, 0.6832]}, "method": {"name": "HSE06 supercell at one k-point, with the atoms held where r²SCAN left them after a search in PBEsol, and corrected for its size", "program": "VASP 6.6.1, with our DFT code for the band gap and the permittivities, and pydefect 0.10.1 for the correction", "known_error": "Seven anion vacancies' levels were 0.5 eV from measured ones on average; those tests had no host whose gap r²SCAN closes."}, "caution": "Some of these results are doubtful; see the notes after them.", "values": {"host_band_gap_eV": 0.52, "stable_charges": [0], "transition_levels": []}, "structure": {"cell": {"a": 5.394, "b": 9.218, "c": 6.471, "beta": 105.76}, "sites": [["Au", "4g", 0, 0.1813, 0], ["Sb", "4h", 0, 0.34, 0.5], ["O", "4i", 0.4458, 0, 0.6832], ["O", "8j", 0.1294, 0.1893, 0.329]], "relaxed_in": "r²SCAN", "starting_structure": "a calculated one from the Open Quantum Materials Database"}, "ground_state": {"method": "r²SCAN", "program": "our DFT code", "energy_above_hull_meV_per_atom": 40, "magnetic_order": "none"}, "notes_on_the_results": {"notes": ["The perfect crystal gains by a distortion that a defect or a carrier set off in another calculation, so it is probably unstable at 0 K, and these numbers are for the undistorted form.", "Charges from +2 to −2 were calculated, in a supercell of 60 atoms whose images lie 9.5 Å apart. There, at one mean-value k-point, away from Γ, VASP relaxed eleven defect structures with PBEsol, and then, with r²SCAN, the best at each charge that the defect held. A relaxation stops, often at its first step in the second functional, once it is predicted to gain under 4 meV more in the first or 8 meV in the second, and that gain is counted. One that runs out of steps may have up to 50 meV left. The size correction (after Kumagai and Oba) uses a static permittivity of 5.7 to 7.8 by axis, from our DFT code's perturbation theory with r²SCAN. That functional gives this crystal next to no gap, so the permittivity is a rough one, from a coarse k-mesh that avoids the points of high symmetry, and with the response to a field in HSE06. Of two sites it is on the one that is lowest at a charge of +2, by 0.03 eV in PBEsol. Its other charges were started only there, and on another site its levels may differ.", "VASP then ran HSE06 on two of the defect's structures and on the perfect cell, with the atoms held. Those are the states that were stable in r²SCAN or might become so, and the hybrid hasn't tested any other charge. The valence-band top is the perfect cell's highest level, moved by r²SCAN's step from its k-point to the true top, and the gap of 0.5 eV is HSE06's by our DFT code. Spin–orbit coupling is left out, and may narrow that gap by up to a few tenths of an eV.", "The defect is neutral at every Fermi level, with no level found in the gap. No positive state was found to be stable in the gap. No negative state was found to be stable in the gap (though the crossing (0/−1) lies only 0.39 eV inside the conduction band).", "Counting from the valence-band top, the study from r²SCAN's energies, in the same gap, has no level in the gap.", "At a charge of 0, its 2 nearest Sb (at first 1.96 Å away) move by under 0.05 Å on average.", "In r²SCAN the crystal's bands meet or nearly do, so its step to the valence-band top is rough.", "The remaining notes are on the crystal's structure and ground state.", "The ground state's bands, in r²SCAN, touch or overlap only slightly, and that functional can close a real gap."]}, "run_times": {"this_property": ["Our DFT code, r²SCAN single point, 2 runs (10 atoms): 5 s (63 k-points) and 9 s (245 k-points) on 4 vCPUs.", "Our DFT code, r²SCAN single point with band energies, 5 runs (10 atoms): from 8 s (180 k-points, bands at 27 k-points) to 2.7 min (180 k-points, bands at 1,373 k-points) on 4 vCPUs, summing to 3.4 min.", "Our DFT code, HSE06 single point with band energies, 2 runs (10 atoms, 100 k-points): 52 s (bands at 4 k-points) and 2.2 min (bands at 5 k-points) on 16 vCPUs.", "Our DFT code, r²SCAN DFPT permittivity and Born charges with their ground state (10 atoms, 48 k-points): 2.4 min on 4 vCPUs (AMD EPYC 9R45).", "Our DFT code, HSE06 DFPT permittivity and Born charges with their ground state (10 atoms, 48 k-points): 12 min on 16 vCPUs (AMD EPYC).", "Our DFT code, r²SCAN DFPT Γ-point phonons with their ground state (10 atoms, 48 k-points): 20 s on 16 vCPUs (AMD EPYC).", "pydefect, finite-size charge corrections, 12 runs: 2 to 3 s each on 4 vCPUs, summing to 31 s.", "Its runs, timed or not, include those on the perfect crystal, and the semilocal search for the defect's structures."]}}